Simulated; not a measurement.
{"formula": "Ti2NiAs", "space_group": "P2_1/m", "property": "optical response and colour of a metal", "method": {"name": "r²SCAN", "program": "dft", "known_error": "In our tests on 21 metals, its reflectance near 633 nm missed the measured one by 4 percentage points in the median, but by 19 to 28 in copper, TiN and AuAl₂, and in an earlier test by 38 in VN."}, "notes": ["The spectrum is that of independent particles, without local fields or spin–orbit coupling. The free electrons' damping isn't calculated, but taken as 0.1 eV. The transitions between bands are smeared by 0.1 eV, and their lifetimes, which would smooth peaks and dips, are left out.", "A reflectance is a flat surface's at normal incidence, and the colour is that of its mirror reflection in daylight. They and ε are means over polarisations. The film is free-standing and has that mean ε, and the sunlight is AM1.5G. The sphere is far smaller than the wavelength, and a value for a range is a mean over photon energy.", "The lowest plasmon is taken as the first energy at which ε₁ rises through zero with an ε₂ under 2, or under 5 if that zero is sharp. The strongest peak of energy loss can lie far higher. Over 8 eV ε₁ often grazes zero, so the plasmon can be many eV wide, and another zero could have counted. Its energy hasn't been tested against measurement."], "structure": {"cell": {"a": 4.995, "b": 3.566, "c": 7.084, "beta": 109.82}, "sites": [["Ti", "2e", 0.203, 0.25, 0.4219], ["Ti", "2e", 0.7316, 0.25, 0.9323], ["Ni", "2e", 0.1332, 0.25, 0.8028], ["As", "2e", 0.6297, 0.25, 0.2928]], "relaxed_in": "r²SCAN", "starting_structure": "a calculated one from the Alexandria database"}, "values": {"unscreened_plasma_energy_of_free_electrons_eV": 2.79, "least_unscreened_plasma_energy_over_polarisations_eV": 2.06, "polarisation_of_plasmon_and_onset": "in the direction in which the crystal conducts best", "lowest_plasmon_eV": 18.19, "interband_onset_eV": null, "reflectance_percent": {"450 nm": 51, "550 nm": 50, "633 nm": 50, "650 nm": 50}, "permittivity_at_633_nm": {"ε1": 6.5, "ε2": 20}, "interband_ε2": {"0.5 eV": 64, "0.75 eV": 52, "1 eV": 28, "1.25 eV": 20, "1.5 eV": 22, "2 eV": 20, "3 eV": 16, "5 eV": 9.1}, "colour_CIELAB": {"L*": 76, "a*": 0, "b*": -1, "C*": 1}, "sunlight_absorbed_by_an_opaque_piece_percent": 46, "daylight_through_a_10_nm_film_percent": 22, "width_of_hyperbolic_range_eV": 0.0, "absorption_of_a_small_sphere_in_water_um2_per_um3": {"400 to 700 nm": 13, "700 to 1350 nm": 5.7}, "mean_interband_ε2_from_800_to_2500_nm": 35}, "ground_state": {"method": "r²SCAN", "program": "dft", "energy_above_hull_meV_per_atom": 71, "magnetic_order": "none"}, "notes_on_the_results": {"notes": ["The free electrons' plasma energy is 2.79 eV (3.7 along b, 2.4 nearly perpendicular to the bc plane and 2.1 at 5° from c). The plasmon is given for light polarised in the direction in which the crystal conducts best. That polarisation's ε₁ first rises through zero at 1.09 eV, but with an ε₂ of 20 that is too damped to count as a plasmon. The lowest zero that is sharp, or has little loss, is the plasmon at 18.19 eV.", "For light polarised in the direction in which the crystal conducts best, the ε₂ of the transitions between bands is already over 1 at 0.3 eV, the lowest energy that is looked at, so no onset is given. A clear window, in which it stays under 1 just above the plasmon, is looked for only where the plasmon lies under 5 eV.", "At 633 nm, depending on the polarisation, the reflectance runs from 47 to 52%, a contrast of 5 points.", "The absorption of a small sphere of it in water has no strong, clear peak between 0.5 and 5 eV, but rises to 57 μm² per μm³ by 5 eV. The sphere's plasmon needs ε₁ near −3.5 and a small ε₂.", "From 3.70 eV to 4.57 eV, ε₁ is negative for one polarisation and positive for another, and that is the widest of several such stretches. But to count as hyperbolic it has to be larger in size than ε₂ in both, and no such range is 0.05 eV wide. Within that stretch it comes nearest at 4.04 eV, where ε is −1.1 + 13i perpendicular to the bc plane and 1.1 + 12i along c."]}, "run_times": {"this_property": ["r²SCAN single point with independent-particle optics (8 atoms, 528 k-points, 264-point k-mesh for the optics, 125 bands, k·p interpolation between the k-points): 82 s on 4 vCPUs (AMD EPYC)."]}}